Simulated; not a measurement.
{"formula": "C8H6BrNS2", "space_group": "P2_1", "property": "orbital make-up of the electronic states", "method": {"name": "r²SCAN+rVV10, with Löwdin's projections of the states", "program": "our DFT code", "known_error": "In our tests on 61 crystals, our DFT code and VASP agreed within 0.05 eV on a centre and 1 point on a share nine times in ten, but another choice of orbitals often changes a share by 10 to 60% of itself, and typically moves a centre by 0.1 eV, or by 0.3 for an early metal's d and 0.7 for a metal's p."}, "notes": ["Our DFT code projects the states on free atoms' orbitals, made orthogonal by Löwdin's method, and our own script averages over energy, so counts and shares are approximate.", "A shell's centre is the mean energy of the middle 80% of its filled states, over all its element's atoms, and its marks are the means around their 10% and 90% points. Its count includes its share of the bonds, so a formally empty shell has one too.", "What a shell has below the lowest energy that is counted, as in the 2s bands of N, O and F, is left out, so its count can be short.", "Energies are from the valence-band top, and states are counted down to −12 eV. A shell may have gaps between its marks, so its centre is a mean and needn't be a level. Weight in a distant band can pull a mark far out, and the centre too.", "The shares of the highest filled and the lowest empty state are means over any states that are degenerate with them. Those within 0.3 eV can differ, since a flatter band nearby can outweigh that state.", "The rest of the states lies in shells that aren't named, such as most elements' outer s, or in no orbital, as between the atoms.", "These states are calculated without spin–orbit coupling, which would split Br 4p.", "The remaining notes are on the crystal's structure and ground state.", "In a crystal of molecules, the gap in r²SCAN+rVV10 was typically 35 to 45% narrower than by G₀W₀ in our tests."], "structure": {"cell": {"a": 9.74, "b": 3.893, "c": 11.563, "beta": 96.32}, "sites": [["C", "2a", 0.1038, 0, 0.3446], ["C", "2a", 0.1226, 0.0817, 0.8932], ["C", "2a", 0.1416, 0.9228, 0.4609], ["C", "2a", 0.1916, 0.9095, 0.262], ["C", "2a", 0.2658, 0.7528, 0.4938], ["C", "2a", 0.2705, 0.862, 0.0918], ["C", "2a", 0.3177, 0.7424, 0.299], ["C", "2a", 0.3565, 0.6603, 0.4149], ["H", "2a", 0.0076, 0.1325, 0.3177], ["H", "2a", 0.0403, 0.8937, 0.8974], ["H", "2a", 0.0755, 0.9963, 0.5262], ["H", "2a", 0.1031, 0.3089, 0.9435], ["H", "2a", 0.1307, 0.1535, 0.8031], ["H", "2a", 0.4521, 0.527, 0.4421], ["N", "2a", 0.1679, 0.9734, 0.1443], ["S", "2a", 0.2882, 0.9009, 0.9453], ["S", "2a", 0.407, 0.6656, 0.1804], ["Br", "2a", 0.3126, 0.6366, 0.6532]], "relaxed_in": "r²SCAN+rVV10", "starting_structure": "a measured one from the Crystallography Open Database"}, "values": {"filled_shells": {"C 2p": {"electrons_per_atom": 2.7, "centre_eV": -5.35, "lower_mark_eV": -9.3, "upper_mark_eV": -1.7}, "H 1s": {"electrons_per_atom": 0.6, "centre_eV": -5.89, "lower_mark_eV": -9.3, "upper_mark_eV": -3.6}, "N 2p": {"electrons_per_atom": 3.6, "centre_eV": -4.03, "lower_mark_eV": -9.3, "upper_mark_eV": -1.3}, "S 3p": {"electrons_per_atom": 3.8, "centre_eV": -3.47, "lower_mark_eV": -7.2, "upper_mark_eV": -0.6}, "Br 4p": {"electrons_per_atom": 5.0, "centre_eV": -2.98, "lower_mark_eV": -6.0, "upper_mark_eV": -1.5}}, "shares_within_0.3_eV_of_the_valence_band_top_percent": {"S 3p": 43, "C 2p": 39, "N 2p": 8, "Br 4p": 6, "H 1s": 2, "the rest": 1}, "shares_within_0.3_eV_of_the_conduction_band_bottom_percent": {"C 2p": 70, "S 3p": 12, "N 2p": 6, "Br 4p": 2, "H 1s": 1, "the rest": 9}, "shares_of_the_highest_filled_state_percent": {"S 3p": 43, "C 2p": 40, "N 2p": 8, "Br 4p": 6, "H 1s": 2, "the rest": 1}, "shares_of_the_lowest_empty_state_percent": {"C 2p": 70, "S 3p": 9, "N 2p": 6, "Br 4p": 3, "H 1s": 2, "the rest": 10}}, "ground_state": {"method": "r²SCAN+rVV10", "program": "our DFT code", "energy_above_hull_meV_per_atom": 262, "magnetic_order": "none"}, "run_times": {"this_property": ["Our DFT code, r²SCAN+rVV10 single point with density of states (36 atoms, 63 k-points, 420-point k-mesh for the density of states): 1.7 min on 16 vCPUs (Intel Xeon)."]}}